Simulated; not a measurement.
{"material": "Pt(001) on Ta₃N₅(011) (pseudobrookite structure)", "family": "metal films on covalent crystals", "design": {"metal": "Pt(001)", "substrate": "Ta3N5(011)"}, "interface": "Pt(001) on Ta₃N₅(011) (pseudobrookite structure)", "metal_structure": "fcc", "model": "A clean film on a clean face, at 0 K. It is strained to a common cell with at least six of its atoms to a layer, and never to a smaller one or a multiple of that, even where the two lattices match, so it usually meets the face at many different sites. The work of adhesion is the work to part them, or twice the metal's surface energy if that is less. The contact angle follows from it by the Young–Dupré equation.", "method": "r²SCAN+rVV10 with PAW at 450 eV, in the DFT code. The learned potential PET-MAD searched for the face's reconstruction and the film's placing, and DFT relaxed the lowest that it found, with the ceramic's lower half held and the film's outer layers rigid. There is no dipole correction. Each material's crystal and surface energy, and an insulator's band edges, were calculated once beforehand, and aren't among this design's timed runs.", "check_against_measurements": {"summary": "This method failed its check. The work of adhesion was compared with published wetting, mostly read at second hand. Nearly all is of liquid drops, whose works were divided by 0.78, the median ratio of the liquids' measured tensions to the calculated surface energies. On 27 pairs, changes were 0.65 J/m² off, where 0.45 was allowed and predicting none gives 0.61, and the values were 0.7 J/m² too high on average, perhaps because the measured faces were oxidised. Changes of metal on one crystal were 0.44 off, against 0.70, and changes of crystal 0.92, against 0.36. The angle was not scored, and the height and the barrier are unchecked. Only six of the listed crystals were compared, and no film of Sb, Bi or a compound.", "properties": {}}, "warnings": ["To fit the cell, the film is strained by over 7% in one direction, far more than a thick film would hold. The work to part is that strained film's, while the metal's surface energy, which sets the contact angle and caps the work of adhesion, is the unstrained one.", "A barrier below about 1 eV may be no barrier at all, since r²SCAN's Fermi level stops near its own conduction edge, which lies up to 0.8 eV below HSE06's."], "caution": "Some of these results are doubtful; see the notes after them.", "work_of_adhesion_J_per_m2": 2.15, "work_to_part_J_per_m2": 2.15, "work_to_part_before_sides_relax_J_per_m2": 3.14, "work_to_part_by_PET_MAD_J_per_m2": 1.69, "given_back_as_sides_relax_J_per_m2": {"film": 0.39, "ceramic": 0.61}, "contact_angle_degrees": 98, "metal_surface_energy_J_per_m2": 2.5, "ceramic_surface_energy_mean_of_both_faces_J_per_m2": 1.81, "first_layer_above_highest_ceramic_atom_angstrom": 1.1, "first_layer_to_nearest_ceramic_atom": {"Pt–N": {"least_angstrom": 2.05, "mean_angstrom": 2.45, "film_atoms": 15, "film_atoms_near_the_least": 9, "near_means_within_angstrom": 0.35}, "Pt–Ta": {"least_angstrom": 2.63, "mean_angstrom": 2.94, "film_atoms": 15, "film_atoms_near_the_least": 9, "near_means_within_angstrom": 0.35}}, "in_the_top_angstrom_of_a_cell_of_the_bare_face": "2 N and 1 Ta", "area_angstrom2": 112.2, "film_principal_strains": [0.045, -0.0709], "angle_as_laid_between_film_shortest_in_plane_bond_and_face_shortest_repeat_degrees": 0.0, "k_mesh": [3, 2, 1], "electron_barrier_with_HSE06_edges_eV": 0.69, "ceramic_HSE06_gap_on_its_mesh_eV": 2.29, "barrier_range_over_the_middle_atoms_eV": 0.87, "barrier_definition": "The bulk's HSE06 conduction edge, lined up on the electrostatic potential at the slab's middle atoms, less the slab's r²SCAN+rVV10 Fermi level. The range is the span of those atoms' line-ups. That span is between single sites of a thin, relaxed slab, and isn't the mean's error. In 173 test designs the innermost atoms alone moved the mean by at most about 0.25 eV.", "bulk_HSE06_and_r2SCAN_edges_seconds_on_16_CPUs": 50, "crystals": ["Ta₃N₅ is indexed in Cmcm, with a = 3.869 Å, b = 10.242 Å, c = 10.269 Å, as DFT relaxed it. It started from the Crystallography Open Database's entry 1005006, which PET-MAD relaxed first."], "structure_relaxed_by_PET_MAD": {"cell_angstrom": [[7.737, 0.0, 0.0], [0.0, 14.504, 0.0], [0.0, 0.0, 29.509]], "elements": ["N", "N", "Ta", "Ta", "N", "N", "N", "N", "Ta", "Ta", "N", "N", "Ta", "Ta", "N", "N", "N", "N", "Ta", "Ta", "N", "N", "Ta", "Ta", "N", "N", "N", "N", "Ta", "Ta", "N", "N", "N", "N", "Ta", "Ta", "N", "N", "N", "N", "Ta", "Ta", "N", "N", "Ta", "Ta", "N", "N", "N", "N", "Ta", "Ta", "N", "N", "Ta", "Ta", "N", "N", "N", "N", "Ta", "Ta", "N", "N", "N", "N", "Ta", "Ta", "N", "N", "N", "N", "Ta", "Ta", "N", "N", "Ta", "Ta", "N", "N", "N", "N", "Ta", "Ta", "N", "N", "Ta", "Ta", "N", "N", "N", "N", "Ta", "Ta", "N", "N", "Pt", "Pt", "Pt", "Pt", "Pt", "Pt", "Pt", "Pt", "Pt", "Pt", "Pt", "Pt", "Pt", "Pt", "Pt", "Pt", "Pt", "Pt", "Pt", "Pt", "Pt", "Pt", "Pt", "Pt", "Pt", "Pt", "Pt", "Pt", "Pt", "Pt", "Pt", "Pt", "Pt", "Pt", "Pt", "Pt", "Pt", "Pt", "Pt", "Pt", "Pt", "Pt", "Pt", "Pt", "Pt", "Pt", "Pt", "Pt", "Pt", "Pt", "Pt", "Pt", "Pt", "Pt", "Pt", "Pt", "Pt", "Pt", "Pt", "Pt"], "positions_angstrom": [[3.867, 0.486, 5.5], [7.736, 0.486, 5.5], [1.933, 0.305, 6.056], [5.802, 0.305, 6.056], [7.736, 6.814, 6.424], [3.868, 6.814, 6.424], [1.934, 9.302, 6.699], [5.802, 9.302, 6.699], [7.737, 8.591, 7.091], [3.868, 8.591, 7.091], [1.933, 13.097, 6.981], [5.802, 13.097, 6.981], [1.934, 11.202, 7.47], [5.802, 11.202, 7.47], [7.736, 3.656, 7.608], [3.868, 3.656, 7.608], [7.737, 10.793, 7.864], [3.868, 10.793, 7.864], [1.933, 3.276, 8.118], [5.802, 3.276, 8.118], [1.933, 1.162, 7.839], [5.802, 1.162, 7.839], [7.736, 5.824, 8.02], [3.868, 5.824, 8.02], [1.934, 5.338, 8.497], [5.802, 5.338, 8.497], [7.737, 7.782, 8.84], [3.868, 7.782, 8.84], [1.934, 14.047, 8.973], [5.802, 14.047, 8.973], [1.934, 11.832, 9.39], [5.802, 11.832, 9.39], [7.737, 13.71, 9.492], [3.868, 13.71, 9.492], [7.737, 11.438, 9.862], [3.868, 11.438, 9.862], [1.933, 3.105, 10.029], [5.802, 3.105, 10.029], [7.737, 5.566, 10.435], [3.868, 5.566, 10.435], [1.934, 5.056, 10.703], [5.803, 5.056, 10.703], [0.0, 9.701, 10.712], [3.869, 9.701, 10.712], [0.0, 7.664, 10.85], [3.869, 7.664, 10.85], [1.934, 0.124, 11.139], [5.803, 0.124, 11.139], [1.934, 7.185, 11.331], [5.803, 7.185, 11.331], [0.003, 14.158, 11.658], [3.864, 14.158, 11.659], [0.015, 12.13, 11.8], [3.863, 12.13, 11.8], [1.933, 2.22, 11.813], [5.802, 2.188, 11.8], [7.736, 1.731, 12.116], [3.869, 1.732, 12.114], [1.94, 4.16, 12.439], [5.809, 4.139, 12.428], [7.717, 10.38, 12.656], [3.893, 10.38, 12.657], [7.747, 8.145, 12.967], [3.858, 8.145, 12.966], [1.935, 10.024, 13.167], [5.804, 10.077, 13.183], [1.935, 7.8, 13.483], [5.804, 7.838, 13.467], [7.729, 14.07, 13.693], [3.881, 14.07, 13.693], [1.934, 1.946, 13.959], [5.802, 1.924, 14.017], [7.748, 1.579, 14.45], [3.857, 1.58, 14.453], [1.938, 6.101, 14.504], [5.806, 6.104, 14.403], [1.934, 4.061, 14.422], [5.804, 4.063, 14.354], [7.735, 11.085, 14.691], [3.871, 11.084, 14.691], [7.72, 3.648, 14.763], [3.885, 3.648, 14.765], [1.935, 10.604, 15.136], [5.804, 10.654, 15.308], [1.936, 8.584, 15.466], [5.805, 8.58, 15.38], [7.718, 13.153, 15.374], [3.891, 13.152, 15.374], [1.936, 12.588, 15.689], [5.804, 12.68, 15.611], [7.944, 0.576, 16.167], [3.665, 0.575, 16.165], [1.938, 6.817, 16.378], [5.806, 6.871, 16.248], [7.712, 6.31, 16.692], [3.902, 6.31, 16.693], [9.676, 19.591, 18.487], [9.68, 17.552, 17.055], [9.67, 14.968, 17.606], [9.676, 12.196, 17.731], [9.673, 23.901, 17.542], [7.198, 19.074, 17.676], [7.154, 16.291, 17.648], [7.163, 13.447, 18.148], [7.152, 10.646, 17.827], [7.545, 22.351, 18.1], [12.147, 19.072, 17.68], [12.187, 16.29, 17.648], [12.191, 13.444, 18.14], [12.19, 10.645, 17.831], [11.796, 22.35, 18.101], [11.014, 20.92, 20.191], [11.006, 17.85, 20.073], [10.955, 15.063, 19.988], [10.954, 12.138, 20.09], [10.965, 9.375, 20.054], [8.338, 20.922, 20.191], [8.346, 17.857, 20.076], [8.391, 15.073, 19.99], [8.396, 12.134, 20.091], [8.386, 9.372, 20.052], [5.807, 20.626, 19.555], [5.808, 17.731, 19.534], [5.805, 15.054, 20.028], [5.806, 11.997, 19.996], [5.806, 9.045, 19.894], [9.676, 19.432, 22.046], [9.676, 16.531, 22.046], [9.676, 13.631, 22.046], [9.676, 10.73, 22.046], [9.676, 22.333, 22.046], [7.097, 19.432, 22.046], [7.097, 16.531, 22.046], [7.097, 13.631, 22.046], [7.097, 10.73, 22.046], [7.097, 22.333, 22.046], [12.256, 19.432, 22.046], [12.256, 16.531, 22.046], [12.256, 13.631, 22.046], [12.256, 10.73, 22.046], [12.256, 22.333, 22.046], [10.966, 20.883, 24.009], [10.966, 17.982, 24.009], [10.966, 15.081, 24.009], [10.966, 12.18, 24.009], [10.966, 9.28, 24.009], [8.387, 20.883, 24.009], [8.387, 17.982, 24.009], [8.387, 15.081, 24.009], [8.387, 12.18, 24.009], [8.387, 9.28, 24.009], [5.808, 20.883, 24.009], [5.808, 17.982, 24.009], [5.808, 15.081, 24.009], [5.808, 12.18, 24.009], [5.808, 9.28, 24.009]]}, "structure_relaxed_by_DFT": {"cell_angstrom": [[7.737, 0.0, 0.0], [0.0, 14.504, 0.0], [0.0, 0.0, 29.509]], "elements": ["N", "N", "Ta", "Ta", "N", "N", "N", "N", "Ta", "Ta", "N", "N", "Ta", "Ta", "N", "N", "N", "N", "Ta", "Ta", "N", "N", "Ta", "Ta", "N", "N", "N", "N", "Ta", "Ta", "N", "N", "N", "N", "Ta", "Ta", "N", "N", "N", "N", "Ta", "Ta", "N", "N", "Ta", "Ta", "N", "N", "N", "N", "Ta", "Ta", "N", "N", "Ta", "Ta", "N", "N", "N", "N", "Ta", "Ta", "N", "N", "N", "N", "Ta", "Ta", "N", "N", "N", "N", "Ta", "Ta", "N", "N", "Ta", "Ta", "N", "N", "N", "N", "Ta", "Ta", "N", "N", "Ta", "Ta", "N", "N", "N", "N", "Ta", "Ta", "N", "N", "Pt", "Pt", "Pt", "Pt", "Pt", "Pt", "Pt", "Pt", "Pt", "Pt", "Pt", "Pt", "Pt", "Pt", "Pt", "Pt", "Pt", "Pt", "Pt", "Pt", "Pt", "Pt", "Pt", "Pt", "Pt", "Pt", "Pt", "Pt", "Pt", "Pt", "Pt", "Pt", "Pt", "Pt", "Pt", "Pt", "Pt", "Pt", "Pt", "Pt", "Pt", "Pt", "Pt", "Pt", "Pt", "Pt", "Pt", "Pt", "Pt", "Pt", "Pt", "Pt", "Pt", "Pt", "Pt", "Pt", "Pt", "Pt", "Pt", "Pt"], "positions_angstrom": [[3.867, 0.486, 5.5], [7.736, 0.486, 5.5], [1.933, 0.305, 6.056], [5.802, 0.305, 6.056], [7.736, 6.814, 6.424], [3.868, 6.814, 6.424], [1.934, 9.302, 6.699], [5.802, 9.302, 6.699], [7.737, 8.591, 7.091], [3.868, 8.591, 7.091], [1.933, 13.097, 6.981], [5.802, 13.097, 6.981], [1.934, 11.202, 7.47], [5.802, 11.202, 7.47], [7.736, 3.656, 7.608], [3.868, 3.656, 7.608], [7.737, 10.793, 7.864], [3.868, 10.793, 7.864], [1.933, 3.276, 8.118], [5.802, 3.276, 8.118], [1.933, 1.162, 7.839], [5.802, 1.162, 7.839], [7.736, 5.824, 8.02], [3.868, 5.824, 8.02], [1.934, 5.338, 8.497], [5.802, 5.338, 8.497], [7.737, 7.782, 8.84], [3.868, 7.782, 8.84], [1.934, 14.047, 8.973], [5.802, 14.047, 8.973], [1.934, 11.832, 9.39], [5.802, 11.832, 9.39], [7.737, 13.71, 9.492], [3.868, 13.71, 9.492], [7.737, 11.438, 9.862], [3.868, 11.438, 9.862], [1.933, 3.105, 10.029], [5.802, 3.105, 10.029], [7.737, 5.566, 10.435], [3.868, 5.566, 10.435], [1.934, 5.056, 10.703], [5.803, 5.056, 10.703], [0.0, 9.701, 10.712], [3.869, 9.701, 10.712], [0.0, 7.664, 10.85], [3.869, 7.664, 10.85], [1.934, 0.124, 11.139], [5.803, 0.124, 11.139], [1.934, 7.185, 11.331], [5.803, 7.185, 11.331], [0.003, 14.144, 11.651], [3.866, 14.144, 11.65], [-0.004, 12.128, 11.792], [3.87, 12.128, 11.792], [1.934, 2.202, 11.803], [5.803, 2.185, 11.794], [7.736, 1.722, 12.116], [3.87, 1.722, 12.115], [1.935, 4.162, 12.436], [5.803, 4.149, 12.419], [7.714, 10.37, 12.649], [3.891, 10.37, 12.649], [7.748, 8.134, 12.961], [3.858, 8.134, 12.961], [1.934, 9.995, 13.149], [5.803, 10.026, 13.173], [1.934, 7.793, 13.488], [5.803, 7.827, 13.447], [7.752, 14.072, 13.675], [3.853, 14.073, 13.674], [1.934, 1.922, 13.95], [5.803, 1.91, 13.977], [7.744, 1.575, 14.447], [3.862, 1.574, 14.448], [1.935, 6.096, 14.534], [5.802, 6.096, 14.41], [1.935, 4.074, 14.376], [5.803, 4.084, 14.325], [7.738, 11.051, 14.656], [3.868, 11.051, 14.655], [7.724, 3.637, 14.727], [3.883, 3.637, 14.728], [1.934, 10.58, 15.118], [5.803, 10.626, 15.288], [1.935, 8.582, 15.456], [5.803, 8.575, 15.367], [7.717, 13.153, 15.338], [3.887, 13.153, 15.336], [1.934, 12.562, 15.649], [5.803, 12.662, 15.529], [7.871, 0.537, 16.151], [3.738, 0.534, 16.151], [1.934, 6.824, 16.41], [5.802, 6.877, 16.245], [7.692, 6.29, 16.686], [3.913, 6.287, 16.689], [9.675, 19.551, 18.345], [9.677, 17.381, 17.098], [9.666, 14.837, 17.641], [9.682, 12.13, 17.683], [9.673, 23.868, 17.529], [7.172, 19.092, 17.696], [7.146, 16.325, 17.591], [7.186, 13.452, 18.114], [7.154, 10.651, 17.818], [7.526, 22.363, 18.08], [12.172, 19.088, 17.697], [12.193, 16.314, 17.6], [12.194, 13.441, 18.1], [12.198, 10.65, 17.813], [11.818, 22.362, 18.084], [10.991, 20.871, 20.104], [10.992, 17.818, 19.973], [10.959, 15.064, 19.94], [10.959, 12.127, 20.036], [10.956, 9.362, 20.012], [8.354, 20.872, 20.101], [8.349, 17.848, 19.985], [8.386, 15.108, 19.953], [8.398, 12.117, 20.039], [8.394, 9.345, 20.016], [5.802, 20.682, 19.556], [5.803, 17.72, 19.579], [5.804, 15.061, 19.954], [5.811, 12.014, 19.955], [5.805, 9.141, 19.887], [9.674, 19.416, 21.959], [9.674, 16.515, 21.959], [9.674, 13.614, 21.959], [9.674, 10.714, 21.959], [9.674, 22.317, 21.959], [7.095, 19.416, 21.959], [7.095, 16.515, 21.959], [7.095, 13.614, 21.959], [7.095, 10.714, 21.959], [7.095, 22.317, 21.959], [12.253, 19.416, 21.959], [12.253, 16.515, 21.959], [12.253, 13.614, 21.959], [12.253, 10.714, 21.959], [12.253, 22.317, 21.959], [10.964, 20.866, 23.922], [10.964, 17.966, 23.922], [10.964, 15.065, 23.922], [10.964, 12.164, 23.922], [10.964, 9.263, 23.922], [8.385, 20.866, 23.922], [8.385, 17.966, 23.922], [8.385, 15.065, 23.922], [8.385, 12.164, 23.922], [8.385, 9.263, 23.922], [5.806, 20.866, 23.922], [5.806, 17.966, 23.922], [5.806, 15.065, 23.922], [5.806, 12.164, 23.922], [5.806, 9.263, 23.922]]}, "notes_on_the_results": {"warnings": ["The first layer's atoms have moved sideways against one another by 0.7 Å in rms, so that layer has turned or rearranged under the rest of the film, and the results are for that structure. In PET-MAD this placing takes 1.69 J/m² to part, against a median of 1.65 for all 16."]}, "run_times": ["search of a film's placings with PET-MAD (156 atoms): 183 s on 16 vCPUs (Intel Xeon).", "r²SCAN+rVV10 relaxation of a slab, 5 runs (60 to 156 atoms): 61 to 1,047 s each on 16 vCPUs (AMD EPYC).", "r²SCAN+rVV10 levels of a slab (156 atoms): 152 s on 16 vCPUs (AMD EPYC)."]}